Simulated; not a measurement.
{"formula": "Rb3K2TlBr6", "space_group": "C2/m", "property": "orbital make-up of the electronic states", "method": {"name": "r²SCAN+rVV10, with Löwdin's projections of the states", "program": "our DFT code", "known_error": "In our tests on 61 crystals, our DFT code and VASP agreed within 0.05 eV on a centre and 1 point on a share nine times in ten, but another choice of orbitals often changes a share by 10 to 60% of itself, and typically moves a centre by 0.1 eV, or by 0.3 for an early metal's d and 0.7 for a metal's p."}, "notes": ["Our DFT code projects the states on free atoms' orbitals, made orthogonal by Löwdin's method, and our own script averages over energy, so counts and shares are approximate.", "A shell's centre is the mean energy of the middle 80% of its filled states, over all its element's atoms, and its marks are the means around their 10% and 90% points. Its count includes its share of the bonds, so a formally empty shell has one too.", "Energies are from the valence-band top, and states are counted down to −17 eV. A shell may have gaps between its marks, so its centre is a mean and needn't be a level. Weight in a distant band can pull a mark far out, and the centre too.", "The shares of the highest filled and the lowest empty state are means over any states that are degenerate with them. Those within 0.3 eV can differ, since a flatter band nearby can outweigh that state.", "The rest of the states lies in shells that aren't named, such as most elements' outer s, or in no orbital, as between the atoms. Most metals' empty p shells aren't projected on, so their neighbours' counts and shares take in part of that weight.", "These states are calculated without spin–orbit coupling, which would split Br 4p, Rb 4p and Tl 6p.", "The remaining notes are on the crystal's structure and ground state.", "Without spin–orbit coupling, the gap in r²SCAN+rVV10 of a halide of Tl or Pb is typically about 10% too narrow.", "With spin–orbit coupling a gap in r²SCAN+rVV10 is usually too narrow, so it needn't be nearer the real one than the gap without."], "structure": {"cell": {"a": 20.643, "b": 4.736, "c": 9.49, "beta": 103.11}, "sites": [["Rb", "2a", 0, 0, 0], ["Rb", "4i", 0.3349, 0, 0.6655], ["K", "4i", 0.3327, 0, 0.1654], ["Tl", "2c", 0, 0, 0.5], ["Br", "4i", 0.1656, 0, 0.5928], ["Br", "4i", 0.1692, 0, 0.0774], ["Br", "4i", 0.496, 0, 0.2527]], "relaxed_in": "r²SCAN+rVV10", "starting_structure": "a calculated one from the Alexandria database"}, "values": {"filled_shells": {"Rb 4p": {"electrons_per_atom": 6.0, "centre_eV": -9.41, "lower_mark_eV": -9.5, "upper_mark_eV": -9.4}, "K 3p": {"electrons_per_atom": 6.0, "centre_eV": -12.09, "lower_mark_eV": -12.2, "upper_mark_eV": -12.0}, "Tl 6s": {"electrons_per_atom": 2.0, "centre_eV": -3.18, "lower_mark_eV": -4.1, "upper_mark_eV": 0.0}, "Tl 6p": {"electrons_per_atom": 0.8, "centre_eV": null, "lower_mark_eV": null, "upper_mark_eV": -1.2}, "Br 4p": {"electrons_per_atom": 5.7, "centre_eV": -1.14, "lower_mark_eV": -1.6, "upper_mark_eV": -0.8}}, "shares_within_0.3_eV_of_the_valence_band_top_percent": {"Br 4p": 72, "Tl 6s": 26, "the rest": 3}, "shares_within_0.3_eV_of_the_conduction_band_bottom_percent": {"Tl 6p": 60, "Br 4p": 6, "the rest": 34}, "shares_of_the_highest_filled_state_percent": {"Br 4p": 73, "Tl 6s": 25, "the rest": 2}, "shares_of_the_lowest_empty_state_percent": {"Tl 6p": 60, "Br 4p": 4, "the rest": 35}}, "ground_state": {"method": "r²SCAN+rVV10", "program": "our DFT code", "energy_above_hull_meV_per_atom": 10, "magnetic_order": "none"}, "notes_on_the_results": {"notes": ["Part of Tl 6p lies far down, among the s bands, which pull its lower mark down to −13.4 eV, and can pull its centre too, which comes out at −3.28 eV, so neither is given as a value.", "The highest energy at which Rb 4p holds most of the states is −9.31 eV, and the next band begins 5.25 eV above that. The highest energy at which K 3p holds most of the states is −12.01 eV, and the next band begins 2.35 eV above that."]}, "run_times": {"this_property": ["Our DFT code, r²SCAN+rVV10 single point with density of states (12 atoms, 108 k-points, 864-point k-mesh for the density of states): 83 s on 16 vCPUs (Intel Xeon)."]}}